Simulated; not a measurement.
{"material": "amorphous Tm₀.₉Ti₀.₁O₁.₅₅ on 4H-SiC", "family": "amorphous insulators on GaN and silicon carbide", "design": {"channel": "4H-SiC", "host": "Tm", "guest": "Ti", "share": 0.1, "nitrogen": 0}, "what": "one cell of amorphous Tm₀.₉Ti₀.₁O₁.₅₅", "formula": "Ti4Tm36O62", "method": "Quenched from the melt with the learned potential PET-MAD, which also gave the vibrations, and relaxed with its cell in r²SCAN (our DFT code). The gap with vibrations is from one snapshot, so its difference from the gap at rest is noisy. A gap is at Γ. It passes over one filled level for every 20 anions, and up to as many empty ones that are spread over fewer than ten atoms. The optical permittivity is from r²SCAN in VASP.", "check_against_measurements": {"summary": "Barriers for holes were compared with 18 photoemission values from three groups, mostly of simple oxides on GaN. A change of insulator within one group's values was 0.63 eV off, against 1.03 eV for predicting no change, but among the metal oxides alone it was hardly better than predicting no change. Barriers for electrons failed the same check (1.6 eV off, no better than no change), and oxynitrides, the interface's own dipole and the other properties are unchecked.", "properties": {"barrier for holes": {"bar": "missed, with an error in a change of 0.63 eV, where 0.5 was allowed and predicting no change gives 1.03", "least_change_taken_as_resolved": "0.65 eV"}}, "failed": {"barrier for electrons": "an error in a change of 1.63 eV, against a bar of 0.50 and 1.60 for predicting no change"}}, "known_limit": "Against 12 measured cases on GaN and SiC, ten of this method's conduction edges were within about 0.8 eV, as often high as low. MgO's was about 3 eV too low, and that of an oxide of Al and Ti 1.5 eV too high. So a change in the barrier for electrons between insulators was no better than predicting none. Where our DFT code holds a lanthanide's 4f shell in the core, it uses pslibrary's PAW files with an added f projector. That projector was set by agreement with VASP, so a repeat in VASP isn't wholly independent.", "caveats": ["The learned potential treated Tm as Lu. DFT has Tm with its 4f shell in the core, so the edges leave out any 4f levels.", "By our own rule, a cell is partly crystallised if its cations' strongest Bragg peak is over half a perfect crystal's. Glassy ones have 0.15 to 0.4 of it, and some lie between.", "The hybrid's gaps of these glasses can miss those of real films by about 2 eV either way. Silica's is 9.9 eV against a measured 8.9 (Afanas'ev and Stesmans, 2000), and MgO's barriers on GaN are 2.3 eV for holes and 0.1 for electrons, against a measured 1.2 and 2.8 (Supardan and colleagues, 2019)."], "quench_ps": 13.8, "partly_crystallised": false, "density_g_cm3": 8.511, "optical_permittivity_zz": 3.873, "gap_ev": {"r2scan": 3.966, "hse06": 5.177, "dielectric_dependent_pbe0": 6.015, "dielectric_dependent_pbe0_with_vibrations": 5.776}, "cations": {"Ti": {"anions_around": 5.25, "median_bond_angstrom": 1.914}, "Tm": {"anions_around": 6.333, "median_bond_angstrom": 2.237}}, "largest_force_left_ev_angstrom": 0.007, "structure_from_learned_potential": {"lattice_angstrom": [[11.216, 0.0, 0.0], [0.0, 11.216, 0.0], [0.0, 0.0, 11.216]], "sites_fractional": [["O", 0.3044, 0.5502, 0.3028], ["Tm", 0.7751, 0.9593, 0.4089], ["Tm", 0.7705, 0.232, 0.35], ["Tm", 0.9478, 0.6787, 0.9001], ["O", 0.3017, 0.7541, 0.807], ["O", 0.6856, 0.8544, 0.6402], ["O", 0.0435, 0.7392, 0.7042], ["Tm", 0.305, 0.0646, 0.1219], ["Tm", 0.4067, 0.8779, 0.9088], ["Tm", 0.1813, 0.7038, 0.3687], ["O", 0.5767, 0.6178, 0.5241], ["O", 0.4199, 0.0088, 0.2504], ["Tm", 0.8804, 0.7111, 0.2643], ["Tm", 0.2778, 0.4025, 0.1647], ["O", 0.2351, 0.6472, 0.5475], ["O", 0.4191, 0.737, 0.3696], ["O", 0.4322, 0.7749, 0.0691], ["O", 0.3632, 0.5508, 0.0657], ["Tm", 0.6204, 0.6772, 0.7189], ["O", 0.2557, 0.7742, 0.2146], ["Tm", 0.5713, 0.0071, 0.6073], ["Ti", 0.4998, 0.2236, 0.3692], ["O", 0.7973, 0.7712, 0.4298], ["O", 0.9715, 0.8616, 0.9831], ["O", 0.6051, 0.3301, 0.4378], ["Tm", 0.9766, 0.4414, 0.3752], ["O", 0.524, 0.9676, 0.7907], ["Tm", 0.8779, 0.7807, 0.6106], ["O", 0.3343, 0.1289, 0.8404], ["Tm", 0.2157, 0.8198, 0.6523], ["O", 0.6996, 0.0909, 0.7529], ["O", 0.0977, 0.4136, 0.5133], ["Tm", 0.3846, 0.9247, 0.4099], ["O", 0.3773, 0.9358, 0.6048], ["O", 0.8842, 0.0813, 0.2915], ["O", 0.1166, 0.2023, 0.818], ["O", 0.7263, 0.023, 0.0054], ["Tm", 0.7148, 0.249, 0.6414], ["O", 0.7342, 0.8733, 0.2229], ["O", 0.894, 0.5087, 0.8154], ["O", 0.8931, 0.5892, 0.5577], ["Tm", 0.7356, 0.4994, 0.5004], ["Tm", 0.8797, 0.9678, 0.1205], ["O", 0.1245, 0.6504, 0.9785], ["Tm", 0.8215, 0.1603, 0.8953], ["O", 0.0062, 0.861, 0.2386], ["Ti", 0.3906, 0.6731, 0.1966], ["O", 0.0278, 0.6155, 0.3257], ["O", 0.5813, 0.9149, 0.4227], ["Ti", 0.755, 0.427, 0.855], ["O", 0.5061, 0.2079, 0.6817], ["O", 0.3775, 0.304, 0.3025], ["Tm", 0.0178, 0.3656, 0.8573], ["O", 0.1924, 0.8791, 0.4449], ["O", 0.8872, 0.2602, 0.7368], ["O", 0.1277, 0.3533, 0.2801], ["O", 0.6607, 0.288, 0.8609], ["O", 0.8838, 0.3362, 0.2304], ["O", 0.8006, 0.7331, 0.7856], ["Tm", 0.0675, 0.0043, 0.3722], ["O", 0.8567, 0.3457, 0.9764], ["O", 0.6131, 0.1619, 0.259], ["O", 0.1448, 0.1005, 0.226], ["O", 0.2238, 0.9399, 0.9994], ["O", 0.6758, 0.4518, 0.6914], ["Tm", 0.5372, 0.6272, 0.9932], ["Tm", 0.6146, 0.7333, 0.3637], ["Tm", 0.2282, 0.3042, 0.4421], ["Tm", 0.7188, 0.9101, 0.8303], ["O", 0.3297, 0.2418, 0.0587], ["O", 0.6863, 0.5135, 0.9714], ["Tm", 0.1262, 0.8, 0.085], ["Tm", 0.531, 0.1379, 0.8655], ["O", 0.3445, 0.3763, 0.85], ["Tm", 0.9989, 0.1072, 0.6495], ["O", 0.8817, 0.632, 0.0865], ["Tm", 0.4727, 0.3961, 0.7118], ["O", 0.9114, 0.0115, 0.7934], ["O", 0.9682, 0.1119, 0.0212], ["Tm", 0.7948, 0.4752, 0.128], ["Tm", 0.3929, 0.5652, 0.4743], ["O", 0.7132, 0.1144, 0.5043], ["Tm", 0.2723, 0.5796, 0.8813], ["O", 0.8404, 0.3395, 0.4886], ["O", 0.7767, 0.5453, 0.3128], ["O", 0.4795, 0.5691, 0.8077], ["O", 0.9382, 0.9668, 0.523], ["O", 0.472, 0.0312, 0.0185], ["O", 0.1322, 0.3428, 0.0177], ["Tm", 0.071, 0.5584, 0.6288], ["O", 0.3621, 0.3999, 0.5583], ["O", 0.4177, 0.127, 0.474], ["O", 0.1506, 0.9918, 0.7099], ["Tm", 0.0308, 0.2385, 0.152], ["Tm", 0.076, 0.0068, 0.8897], ["Ti", 0.2586, 0.2581, 0.9096], ["O", 0.14, 0.487, 0.7835], ["O", 0.5872, 0.7719, 0.8851], ["Tm", 0.5872, 0.9973, 0.1603], ["O", 0.1497, 0.1461, 0.5181], ["O", 0.5556, 0.6346, 0.2027], ["Tm", 0.3016, 0.103, 0.6486]]}, "structure_after_r2scan": {"lattice_angstrom": [[11.252, -0.365, 0.294], [-0.365, 11.337, -0.205], [0.294, -0.205, 11.135]], "sites_fractional": [["O", 0.3026, 0.5513, 0.3031], ["Tm", 0.7791, 0.9573, 0.4114], ["Tm", 0.7641, 0.2275, 0.349], ["Tm", 0.9447, 0.6835, 0.8947], ["O", 0.31, 0.7535, 0.8043], ["O", 0.6854, 0.8546, 0.6407], ["O", 0.0383, 0.738, 0.7069], ["Tm", 0.3091, 0.079, 0.1236], ["Tm", 0.4113, 0.8732, 0.9222], ["Tm", 0.1817, 0.7001, 0.3713], ["O", 0.5669, 0.6108, 0.5247], ["O", 0.4116, 0.0229, 0.2553], ["Tm", 0.8808, 0.7077, 0.2669], ["Tm", 0.2812, 0.4061, 0.1621], ["O", 0.2276, 0.6499, 0.5511], ["O", 0.4136, 0.7406, 0.3717], ["O", 0.4692, 0.7977, 0.0958], ["O", 0.361, 0.5677, 0.0597], ["Tm", 0.6173, 0.6758, 0.7166], ["O", 0.2562, 0.7672, 0.2084], ["Tm", 0.5737, 0.0015, 0.6147], ["Ti", 0.4903, 0.2217, 0.3571], ["O", 0.7893, 0.7687, 0.4326], ["O", 0.9769, 0.8601, 0.986], ["O", 0.6003, 0.3264, 0.4307], ["Tm", 0.9769, 0.4475, 0.3736], ["O", 0.5211, 0.9664, 0.7982], ["Tm", 0.8802, 0.7803, 0.6069], ["O", 0.3281, 0.1228, 0.8461], ["Tm", 0.219, 0.8187, 0.6592], ["O", 0.7016, 0.0908, 0.7587], ["O", 0.0973, 0.4223, 0.5061], ["Tm", 0.3842, 0.9313, 0.4121], ["O", 0.3763, 0.9468, 0.6073], ["O", 0.8881, 0.0853, 0.2897], ["O", 0.1211, 0.2015, 0.8133], ["O", 0.7284, 0.0137, 0.013], ["Tm", 0.7274, 0.2481, 0.6471], ["O", 0.7328, 0.867, 0.2278], ["O", 0.9092, 0.5051, 0.8014], ["O", 0.8951, 0.5916, 0.5408], ["Tm", 0.7262, 0.4959, 0.4922], ["Tm", 0.8774, 0.9639, 0.1223], ["O", 0.1201, 0.6534, 0.9634], ["Tm", 0.8208, 0.1598, 0.9036], ["O", 0.0019, 0.8664, 0.2411], ["Ti", 0.3935, 0.6803, 0.2014], ["O", 0.0297, 0.6173, 0.3053], ["O", 0.5788, 0.9168, 0.423], ["Ti", 0.7599, 0.4291, 0.8516], ["O", 0.5101, 0.206, 0.6832], ["O", 0.3758, 0.3055, 0.2937], ["Tm", 0.0264, 0.3632, 0.8595], ["O", 0.1912, 0.8782, 0.4466], ["O", 0.8985, 0.2523, 0.7376], ["O", 0.1282, 0.3561, 0.2782], ["O", 0.6697, 0.2866, 0.8631], ["O", 0.8823, 0.3376, 0.2289], ["O", 0.7957, 0.7305, 0.7825], ["Tm", 0.0749, 0.0016, 0.3762], ["O", 0.858, 0.353, 0.9727], ["O", 0.6125, 0.156, 0.2541], ["O", 0.1482, 0.111, 0.2343], ["O", 0.2246, 0.9393, 0.0069], ["O", 0.6797, 0.4479, 0.692], ["Tm", 0.5454, 0.6286, 0.9976], ["Tm", 0.6102, 0.7335, 0.3638], ["Tm", 0.2216, 0.3019, 0.4371], ["Tm", 0.7177, 0.9124, 0.8303], ["O", 0.3407, 0.2524, 0.0519], ["O", 0.6905, 0.5162, 0.9701], ["Tm", 0.1219, 0.7945, 0.0885], ["Tm", 0.5246, 0.143, 0.8682], ["O", 0.3439, 0.3713, 0.8359], ["Tm", 1.0, 0.1004, 0.657], ["O", 0.8823, 0.6324, 0.0847], ["Tm", 0.4762, 0.3936, 0.6952], ["O", 0.9092, 0.0065, 0.804], ["O", 0.969, 0.1132, 0.0217], ["Tm", 0.7951, 0.4708, 0.1256], ["Tm", 0.38, 0.5644, 0.4765], ["O", 0.7188, 0.1129, 0.5077], ["Tm", 0.276, 0.5782, 0.8737], ["O", 0.8329, 0.3452, 0.4872], ["O", 0.7725, 0.5426, 0.309], ["O", 0.4816, 0.564, 0.8095], ["O", 0.9374, 0.962, 0.523], ["O", 0.4741, 0.0369, 0.0229], ["O", 0.1381, 0.3403, 0.0195], ["Tm", 0.0548, 0.5522, 0.6394], ["O", 0.3565, 0.3973, 0.5539], ["O", 0.4009, 0.1376, 0.4698], ["O", 0.1471, 0.9878, 0.7092], ["Tm", 0.0282, 0.2319, 0.164], ["Tm", 0.0802, 0.0059, 0.8941], ["Ti", 0.2591, 0.258, 0.9093], ["O", 0.1496, 0.481, 0.7737], ["O", 0.5815, 0.7725, 0.8844], ["Tm", 0.5786, 0.979, 0.1589], ["O", 0.145, 0.1445, 0.5201], ["O", 0.552, 0.627, 0.2042], ["Tm", 0.2988, 0.1105, 0.6504]]}, "run_times": ["r²SCAN and HSE06 on the channel's crystal in our DFT code (8 atoms): 8 s on 16 vCPUs (Intel Xeon).", "melt, quench and vibrations of the glass with PET-MAD, 6 runs (102 atoms): 2,441 to 3,265 s each on 4 vCPUs (AMD EPYC).", "r²SCAN relaxation of the glass in our DFT code, 6 runs (102 atoms): 135 to 993 s each on 16 vCPUs (AMD EPYC, Intel Xeon).", "levels of the glass in our DFT code, once with HSE06 and twice with dielectric-dependent PBE0, 6 runs (102 atoms): 240 to 572 s each on 16 vCPUs (AMD EPYC, Intel Xeon).", "melt and quench of the insulator on the channel with PET-MAD, 10 runs (272 atoms): 594 to 1,373 s each on 16 vCPUs (AMD EPYC, Intel Xeon).", "r²SCAN relaxation of the stack in our DFT code, 10 runs (368 atoms): 253 to 580 s each on 16 vCPUs (Intel Xeon)."]}